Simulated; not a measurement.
{"formula": "CaAuSn2", "space_group": "Cmcm", "property": "plasma frequency and Fermi velocity", "method": {"name": "r²SCAN", "program": "The DFT code and BoltzTraP2 26.3.1", "known_error": "In our tests on 28 metals, its plasma frequencies missed the measured ones by 13% in the median and were mostly too high, most of all in the magnets Fe and FeSn, at 1.7 and 2.6 times the measured."}, "notes": ["BoltzTraP2 interpolated the bands from 460 irreducible k-points. The sums over the Fermi surface are at 300 K, without spin–orbit coupling. The plasma frequency is Drude's, unscreened. All electrons are taken to have one mean free path λ, which isn't calculated. Correlations that make electrons heavier are left out.", "The remaining notes are on the crystal's structure and ground state.", "r²SCAN puts grey tin, the reference for Sn, about 0.1 eV per atom too far below white tin, the metal (against the real difference in Mehl et al., arXiv:2010.07168). So a metal's formation energy can be about 0.1 eV too high for each Sn atom, as our fit to measured intermetallics also finds, with a wide scatter. That changes its energy above the hull only where elemental Sn is a competing phase."], "values": {"plasma_frequency_eV": 4.6, "rms_fermi_velocity_1e5_m_per_s": 8.48, "resistivity_times_mean_free_path_1e-16_ohm_m2": 20.8, "lowest_plasma_frequency_eV": 3.83, "highest_plasma_frequency_eV": 5.19, "resistivity_times_mean_free_path_along_best_axis_1e-16_ohm_m2": 16.5, "resistivity_times_mean_free_path_along_worst_axis_1e-16_ohm_m2": 26.5}, "structure": {"cell": {"a": 4.509, "b": 11.703, "c": 7.514}, "sites": [["Ca", "4c", 0, 0.0817, 0.25], ["Au", "4c", 0, 0.8132, 0.25], ["Sn", "8f", 0, 0.3677, 0.0404]], "relaxed_in": "r²SCAN", "starting_structure": "a calculated one from the Alexandria database"}, "ground_state": {"method": "r²SCAN", "program": "dft", "energy_above_hull_meV_per_atom": 111, "magnetic_order": "none"}, "notes_on_the_results": {"notes": ["The plasma frequency is 5.19 eV along c, 4.67 along b and 3.83 along a, with a root mean square of 4.60. On their own k-mesh, these sums have 0.28 states per eV and atom at the Fermi level.", "The resistivity times λ is 16.5 × 10⁻¹⁶ Ω m² along c, 21.8 along b and 26.5 along a, with a harmonic mean of 20.8."]}, "run_times": {"this_property": ["r²SCAN single point with band energies (8 atoms, 240 k-points, bands at 78 k-points): 24 s on 4 vCPUs (AMD EPYC).", "r²SCAN single point with band energies, 4 runs (8 atoms, 240 k-points): from 13 s (bands at 320 k-points) to 15 s (bands at 460 k-points) on 16 vCPUs (AMD EPYC), summing to 56 s.", "BoltzTraP2, band interpolation and Boltzmann transport, 3 runs (8 atoms, 7 bands): from 11 s (78 irreducible k-points) to 23 s (192 irreducible k-points) on 4 vCPUs (Intel Xeon), summing to 49 s.", "Together these used 20 vCPU-minutes."]}}